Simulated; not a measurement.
{"formula": "NbPtGe", "space_group": "Pnma", "property": "Bader charges", "method": {"name": "r²SCAN, with Bader's analysis of the density", "program": "our DFT code", "known_error": "In our tests on over 100 crystals, our DFT code's and VASP's mean charges of an element differed by 0.01 e in the median, and by about 0.3 e at most, in perchlorates, where our DFT code's match a calculation with all the electrons."}, "notes": ["A Bader charge is not an oxidation state: in a salt it's usually smaller, and in an alloy it also counts how the atoms share the space.", "Our own script averages the atoms' charges, and gives any maximum of the density on a bond between two like atoms of a non-metal or metalloid to those atoms.", "Electrons between the atoms, as in an electride, count as an atom's unless the density has a maximum there.", "The values leave out spin–orbit coupling."], "structure": {"cell": {"a": 6.523, "b": 3.905, "c": 7.554}, "sites": [["Nb", "4c", 0.0271, 0.25, 0.1641], ["Pt", "4c", 0.1543, 0.25, 0.5657], ["Ge", "4c", 0.268, 0.25, 0.8735]], "relaxed_in": "r²SCAN", "starting_structure": "a calculated one from the Materials Project"}, "values": {"mean_charges_e": {"Nb": 1.2, "Pt": -1.1, "Ge": -0.1}, "mean_basin_volumes_Å3": {"Nb": 14.6, "Pt": 19.5, "Ge": 14.1}}, "ground_state": {"method": "r²SCAN", "program": "our DFT code", "energy_above_hull_meV_per_atom": 0, "magnetic_order": "none"}, "run_times": {"this_property": ["Our DFT code, r²SCAN single point with Bader charges (12 atoms, 480 k-points): 20 s on 16 vCPUs (AMD EPYC)."]}}